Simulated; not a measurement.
{"formula": "InGeSe", "space_group": "R-3m", "property": "self-trapping of a carrier as a small polaron", "of": {"carrier": "electron"}, "method": {"name": "r²SCAN+rVV10 supercell at one k-point, searched from several distortions in PBEsol, with the carrier's self-interaction avoided by taking its energy from an orbital of the distorted, neutral cell and its forces from a run with a twentieth of it", "program": "VASP 6.6.1, with our DFT code for the permittivities", "known_error": "In 34 cases in oxides and halides, of which only three were free holes, it agreed with measurement on whether a carrier traps itself."}, "notes": ["A starting distortion around a single atom was calculated for In, and for no other element."], "caution": "The crystal's structure or ground state is in some doubt; see the notes after the results.", "values": {"trapping_energy_eV": 0.0}, "structure": {"cell": {"a": 4.016, "c": 35.146}, "sites": [["In", "6c", 0, 0, 0.2529], ["Ge", "6c", 0, 0, 0.1784], ["Se", "6c", 0, 0, 0.3779]], "relaxed_in": "r²SCAN+rVV10", "starting_structure": "a calculated one from the Alexandria database"}, "ground_state": {"method": "r²SCAN+rVV10", "program": "our DFT code", "energy_above_hull_meV_per_atom": 6, "magnetic_order": "none"}, "notes_on_the_results": {"notes": ["The supercell has 48 atoms, and its images lie 10.6 Å apart. In that cell, at one mean-value k-point, away from Γ, VASP relaxed four starting distortions with PBEsol, in which none bound the electron, and then the likeliest of them with r²SCAN+rVV10. In r²SCAN+rVV10, at that k-point, the undistorted cell's lowest empty orbital is 55% on Ge, 27% on Se and 18% on In, counting only what lies within spheres about the atoms, which would miss much of it if it is s-like.", "No self-trapped electron was found. From the likeliest starting structure it spread too far to count as localised in both functionals, even when the forces that it exerts on the atoms were artificially increased. So the trapping energy is given as 0. A large polaron, wider than the cell, isn't ruled out.", "The remaining notes are on the crystal's structure and ground state.", "In r²SCAN+rVV10, a gap as narrow as this crystal's is often half the real one, or less."]}, "run_times": {"this_property": ["Our DFT code, r²SCAN single point, 2 runs (6 atoms): 4 s (100 k-points) and 13 s (338 k-points) on 4 vCPUs.", "Our DFT code, r²SCAN single point with band energies, 2 runs (6 atoms, 169 k-points): 7 s (bands at 3 k-points) and 8 s (bands at 88 k-points) on 4 vCPUs (Intel Xeon).", "Our DFT code, r²SCAN DFPT permittivity and Born charges with their ground state (6 atoms, 64 k-points): 5.1 min on 4 vCPUs (AMD EPYC).", "Our DFT code, r²SCAN DFPT Γ-point phonons with their ground state (6 atoms, 64 k-points): 9.5 min on 4 vCPUs (AMD EPYC)."]}}